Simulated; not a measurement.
{"formula": "CaRu2Si2", "space_group": "I4/mmm", "property": "electric field gradients and quadrupole couplings", "method": {"name": "r²SCAN", "program": "dft", "known_error": "In our tests on 74 crystals, 83 quadrupole couplings of various elements lay typically 10% from the measured ones, and within 25% four times in five, though small ones can be far off."}, "notes": ["The gradients are for atoms at rest. Vzz is the tensor's principal value of largest size. A coupling is the size of eQVzz/h, for the isotope's tabulated quadrupole moment Q (Stone, IAEA, INDC(NDS)-0833, 2021)."], "caution": "Some of these results are doubtful; see the notes after them.", "values": {"sites": {"Ca": {"Vzz_1e21_V_per_m2": -3.7, "asymmetry": 0.0, "Vzz_axis": "along c (towards a neighbouring Si)", "isotope": "43Ca", "quadrupole_coupling_size_MHz": 3.65, "highest_NQR_line_MHz": 0.782}, "Ru": {"Vzz_1e21_V_per_m2": 9.64, "asymmetry": 0.0, "isotope": "101Ru", "quadrupole_coupling_size_MHz": 107, "highest_NQR_line_MHz": 32.2}, "Si": {"Vzz_1e21_V_per_m2": 2.69, "asymmetry": 0.0}}}, "structure": {"cell": {"a": 4.192, "c": 9.593}, "sites": [["Ca", "2a", 0, 0, 0], ["Ru", "4d", 0, 0.5, 0.25], ["Si", "4e", 0, 0, 0.3637]], "relaxed_in": "r²SCAN", "starting_structure": "a calculated one, made by putting other elements into a structure from the Materials Project or the Crystallography Open Database and relaxing it with the learned potential PET-OMat"}, "ground_state": {"method": "r²SCAN", "program": "dft", "energy_above_hull_meV_per_atom": 0, "magnetic_order": "none"}, "notes_on_the_results": {"notes": ["At Ru and Si, a coarser mesh of k-points may change the gradient by up to a quarter, or by 0.04 × 10²¹ V/m² where it is small."]}, "run_times": {"this_property": ["r²SCAN single point with electric field gradients, 2 runs (5 atoms): 12 s (4,800 k-points) and 12 s (2,304 k-points) on 4 vCPUs (AMD EPYC)."]}}